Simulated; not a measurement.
{"material": "Sb(0001) on BeAl₂O₄(101) (olivine structure)", "family": "metal films on oxides and halides", "design": {"metal": "Sb(0001)", "substrate": "BeAl2O4(101)"}, "interface": "Sb(0001) on BeAl₂O₄(101) (olivine structure)", "metal_structure": "α-arsenic", "model": "A clean film on a clean face, at 0 K. It is strained to a common cell with at least six of its atoms to a layer, and never to a smaller one or a multiple of that, even where the two lattices match, so it usually meets the face at many different sites. The work of adhesion is the work to part them, or twice the metal's surface energy if that is less. The contact angle follows from it by the Young–Dupré equation.", "method": "r²SCAN+rVV10 with PAW at 450 eV, in the DFT code. The learned potential PET-MAD searched for the face's reconstruction and the film's placing, and DFT relaxed the lowest that it found, with the ceramic's lower half held and the film's outer layers rigid. There is no dipole correction. Each material's crystal and surface energy, and an insulator's band edges, were calculated once beforehand, and aren't among this design's timed runs.", "check_against_measurements": {"summary": "The work of adhesion was compared with published wetting, mostly read at second hand (Harding 1970, Ogino 1973, Li 1992, Gladkikh 2015, and others). Nearly all is of liquid drops, whose works were divided by 0.78, the median ratio of the liquids' measured tensions to the calculated surface energies. On 46 pairs, changes were 0.73 J/m² off, against 0.84 for predicting none, but changes of substrate alone were no better than predicting none, and Fe, Co and Ni on silica came out about 1 J/m² too low. So the least change is supported only for a change of metal. A single contact angle, fitted to all pairs, does better, at 0.60. Pairs that reacted in the laboratory were left out, though some are allowed here, such as Ti on MgO. The angle was not scored, and the height and the barrier are unchecked. Three pairs that were found later, on Y₂O₃ and BaTiO₃, were missed by 0.4 to 0.6 J/m², and leave those figures nearly as they are. Only 16 of the listed crystals were compared, so the rest are unchecked, as are films of Sb, Bi and compounds.", "properties": {"work of adhesion": {"bar": "missed, with an error in a change of 0.73 J/m² where at most 0.45 was allowed, and 73% of signs right where 80% were needed", "least_change_taken_as_resolved": "0.8 J/m²"}}, "failed": {"a work of adhesion's change between two substrates": "an error in a change of 0.68 J/m², against a bar of 0.45 and 0.60 for predicting no change"}}, "work_of_adhesion_J_per_m2": 0.37, "work_to_part_J_per_m2": 0.37, "work_to_part_before_sides_relax_J_per_m2": 0.46, "work_to_part_by_PET_MAD_J_per_m2": 0.17, "given_back_as_sides_relax_J_per_m2": {"film": 0.03, "ceramic": 0.05}, "contact_angle_degrees": 77, "metal_surface_energy_J_per_m2": 0.3, "ceramic_surface_energy_mean_of_both_faces_J_per_m2": 2.5, "first_layer_above_highest_ceramic_atom_angstrom": 2.18, "first_layer_to_nearest_ceramic_atom": {"Sb–Be": {"least_angstrom": 2.58, "mean_angstrom": 3.56, "film_atoms": 7, "film_atoms_near_the_least": 2, "near_means_within_angstrom": 0.35}, "Sb–O": {"least_angstrom": 3.13, "mean_angstrom": 3.37, "film_atoms": 7, "film_atoms_near_the_least": 5, "near_means_within_angstrom": 0.35}, "Sb–Al": {"least_angstrom": 3.63, "mean_angstrom": 4.09, "film_atoms": 7, "film_atoms_near_the_least": 2, "near_means_within_angstrom": 0.35}}, "in_the_top_angstrom_of_a_cell_of_the_bare_face": "2 Be and 4 O", "area_angstrom2": 113.3, "film_principal_strains": [0.046, -0.0456], "angle_as_laid_between_film_shortest_in_plane_bond_and_face_shortest_repeat_degrees": 20.8, "k_mesh": [3, 3, 1], "electron_barrier_with_HSE06_edges_eV": 5.24, "ceramic_HSE06_gap_on_its_mesh_eV": 8.39, "barrier_range_over_the_middle_atoms_eV": 0.61, "barrier_definition": "The bulk's HSE06 conduction edge, lined up on the electrostatic potential at the slab's middle atoms, less the slab's r²SCAN+rVV10 Fermi level. The range is the span of those atoms' line-ups. That span is between single sites of a thin, relaxed slab, and isn't the mean's error. In 173 test designs the innermost atoms alone moved the mean by at most about 0.25 eV.", "bulk_HSE06_and_r2SCAN_edges_seconds_on_16_CPUs": 66, "crystals": ["BeAl₂O₄ is indexed in Pnma, with a = 9.386 Å, b = 5.464 Å, c = 4.415 Å, as DFT relaxed it. It started from the Crystallography Open Database's entry 9005861, which PET-MAD relaxed first.", "Sb is indexed in R-3m, with a = 4.328 Å, c = 11.344 Å, as DFT relaxed it. It started from the Crystallography Open Database's entry 9009655, which PET-MAD relaxed first."], "structure_relaxed_by_PET_MAD": {"cell_angstrom": [[0.0, -10.928, 0.0], [10.372, -5.464, 0.0], [0.0, 0.0, 34.691]], "elements": ["Be", "Be", "O", "O", "O", "O", "Be", "Be", "O", "O", "O", "O", "Al", "Al", "Al", "Al", "O", "O", "O", "O", "O", "O", "O", "O", "Al", "Al", "Al", "Al", "Al", "Al", "Al", "Al", "O", "O", "O", "O", "O", "O", "O", "O", "Al", "Al", "Al", "Al", "O", "O", "O", "O", "Be", "Be", "O", "O", "O", "O", "Be", "Be", "Be", "Be", "O", "O", "O", "O", "Be", "Be", "O", "O", "O", "O", "Al", "Al", "Al", "Al", "O", "O", "O", "O", "O", "O", "O", "O", "Al", "Al", "Al", "Al", "Al", "Al", "Al", "Al", "O", "O", "O", "O", "O", "O", "O", "O", "Al", "Al", "Al", "Al", "O", "O", "O", "O", "Be", "Be", "O", "O", "O", "O", "Be", "Be", "Be", "Be", "O", "O", "O", "O", "Be", "Be", "O", "O", "O", "O", "Al", "Al", "Al", "Al", "O", "O", "O", "O", "O", "O", "O", "O", "Al", "Al", "Al", "Al", "Al", "Al", "Al", "Al", "O", "O", "O", "O", "O", "O", "O", "O", "Al", "Al", "Al", "Al", "O", "O", "O", "O", "Be", "Be", "O", "O", "O", "O", "Be", "Be", "Sb", "Sb", "Sb", "Sb", "Sb", "Sb", "Sb", "Sb", "Sb", "Sb", "Sb", "Sb", "Sb", "Sb", "Sb", "Sb", "Sb", "Sb", "Sb", "Sb", "Sb", "Sb", "Sb", "Sb", "Sb", "Sb", "Sb", "Sb", "Sb", "Sb", "Sb", "Sb", "Sb", "Sb", "Sb", "Sb", "Sb", "Sb", "Sb", "Sb", "Sb", "Sb"], "positions_angstrom": [[5.688, -9.561, 5.5], [5.688, -4.097, 5.5], [5.55, -5.5, 5.797], [5.55, -10.964, 5.797], [5.55, -8.156, 5.797], [5.55, -13.62, 5.797], [2.838, -9.561, 6.229], [2.838, -4.097, 6.229], [1.321, -9.562, 6.188], [1.321, -4.098, 6.188], [0.779, -6.83, 6.244], [0.779, -1.366, 6.244], [9.454, -6.83, 6.787], [9.454, -12.294, 6.787], [4.436, -6.829, 6.508], [4.436, -12.293, 6.508], [7.742, -6.829, 6.742], [7.742, -12.293, 6.742], [7.751, -9.561, 6.972], [7.751, -4.097, 6.972], [3.256, -10.906, 6.949], [3.256, -5.442, 6.949], [3.257, -8.217, 6.95], [3.257, -2.753, 6.95], [1.362, -10.94, 7.374], [1.362, -5.476, 7.374], [1.362, -8.184, 7.374], [1.362, -2.72, 7.374], [6.688, -10.942, 7.411], [6.688, -5.478, 7.411], [6.688, -8.18, 7.412], [6.688, -13.644, 7.412], [9.907, -5.524, 7.964], [9.907, -10.988, 7.964], [9.907, -8.136, 7.964], [9.907, -13.6, 7.964], [5.501, -6.829, 7.986], [5.501, -12.293, 7.986], [5.523, -9.561, 8.235], [5.523, -4.097, 8.235], [8.86, -9.562, 8.574], [8.86, -15.026, 8.574], [3.729, -9.561, 8.639], [3.729, -4.097, 8.639], [1.833, -9.562, 8.664], [1.833, -4.098, 8.664], [1.53, -6.83, 8.751], [1.53, -1.366, 8.751], [10.29, -6.83, 8.95], [10.29, -12.294, 8.95], [7.495, -10.846, 9.176], [7.495, -5.382, 9.176], [7.496, -8.277, 9.176], [7.496, -13.741, 9.176], [4.797, -6.829, 9.389], [4.797, -12.293, 9.389], [6.546, -9.561, 9.554], [6.546, -4.097, 9.554], [3.835, -5.56, 9.787], [3.835, -11.024, 9.787], [3.835, -8.099, 9.787], [3.835, -2.635, 9.787], [1.147, -9.562, 10.092], [1.147, -4.098, 10.092], [9.834, -9.562, 10.186], [9.834, -15.026, 10.186], [9.558, -6.83, 10.292], [9.558, -12.294, 10.292], [7.612, -6.83, 10.375], [7.612, -12.294, 10.375], [2.409, -6.83, 10.407], [2.409, -1.366, 10.407], [5.786, -6.83, 10.731], [5.786, -12.294, 10.731], [5.902, -9.562, 10.99], [5.902, -4.098, 10.99], [1.417, -10.843, 11.11], [1.417, -5.379, 11.11], [1.417, -8.281, 11.11], [1.417, -2.817, 11.11], [9.92, -10.928, 11.482], [9.92, -5.464, 11.482], [9.92, -8.196, 11.482], [9.92, -13.66, 11.482], [4.734, -10.928, 11.482], [4.734, -5.464, 11.482], [4.734, -8.196, 11.482], [4.734, -2.732, 11.482], [8.043, -5.55, 11.885], [8.043, -11.014, 11.885], [8.044, -8.11, 11.885], [8.042, -13.573, 11.886], [3.577, -6.829, 11.972], [3.578, -12.294, 11.975], [3.682, -9.562, 12.229], [3.685, -4.098, 12.242], [7.052, -9.562, 12.576], [7.052, -4.098, 12.58], [1.856, -9.563, 12.604], [1.858, -4.097, 12.608], [10.279, -9.562, 12.671], [10.279, -15.026, 12.674], [10.008, -6.83, 12.78], [10.008, -12.294, 12.782], [8.326, -6.829, 12.889], [8.325, -12.295, 12.892], [5.632, -10.832, 13.183], [5.633, -5.363, 13.186], [5.633, -8.292, 13.183], [5.632, -13.756, 13.189], [2.923, -6.823, 13.416], [2.922, -12.3, 13.421], [4.662, -9.562, 13.577], [4.664, -4.095, 13.603], [1.977, -5.54, 13.798], [1.975, -11.012, 13.788], [1.976, -8.112, 13.789], [1.978, -2.657, 13.797], [9.545, -9.566, 14.013], [9.548, -15.026, 14.022], [7.932, -9.567, 14.236], [7.931, -15.026, 14.239], [7.635, -6.832, 14.326], [7.632, -12.296, 14.331], [5.737, -6.825, 14.325], [5.735, -12.293, 14.329], [0.621, -6.833, 14.399], [0.619, -1.368, 14.395], [3.95, -6.823, 14.725], [3.948, -12.299, 14.739], [3.97, -9.568, 14.971], [3.984, -4.093, 15.025], [9.933, -10.868, 15.003], [9.927, -5.403, 15.008], [9.93, -8.261, 14.999], [9.929, -13.722, 15.01], [8.112, -10.916, 15.604], [8.11, -5.452, 15.607], [8.115, -8.209, 15.602], [8.11, -13.674, 15.61], [2.782, -10.927, 15.586], [2.805, -5.467, 15.601], [2.796, -8.196, 15.576], [2.798, -2.724, 15.614], [6.222, -5.493, 16.044], [6.225, -10.952, 16.055], [6.243, -8.19, 16.05], [6.23, -13.644, 16.076], [1.694, -6.828, 15.986], [1.677, -1.367, 15.974], [1.736, -9.556, 16.235], [1.747, -4.096, 16.27], [5.027, -9.558, 16.45], [5.039, -4.109, 16.522], [0.039, -4.098, 16.163], [0.028, -9.567, 16.186], [8.72, -9.563, 16.749], [8.703, -15.026, 16.753], [8.167, -6.833, 16.809], [8.175, -12.29, 16.813], [6.637, -6.836, 16.757], [6.652, -12.294, 16.777], [3.892, -10.891, 17.131], [3.918, -5.459, 17.195], [3.934, -8.21, 17.103], [3.926, -2.732, 17.203], [3.828, -6.855, 17.687], [4.045, -12.258, 17.639], [12.478, -20.111, 19.863], [10.974, -16.172, 19.852], [9.504, -12.31, 19.827], [8.039, -19.326, 19.808], [16.861, -20.898, 19.924], [15.489, -17.067, 20.039], [13.929, -23.91, 20.157], [12.938, -17.709, 21.399], [11.416, -13.806, 21.444], [10.014, -20.838, 21.362], [8.545, -16.945, 21.351], [17.52, -18.542, 21.443], [16.026, -25.508, 21.41], [14.458, -21.494, 21.53], [12.109, -22.241, 23.899], [10.627, -18.338, 23.899], [9.145, -14.435, 23.899], [7.663, -10.532, 23.899], [16.554, -23.021, 23.899], [15.072, -19.118, 23.899], [13.59, -15.216, 23.899], [12.602, -19.899, 25.409], [11.121, -15.996, 25.409], [9.639, -12.093, 25.409], [8.157, -19.118, 25.409], [17.048, -20.68, 25.409], [15.566, -16.777, 25.409], [14.084, -23.802, 25.409], [13.096, -17.557, 27.68], [11.615, -13.654, 27.68], [10.133, -20.68, 27.68], [8.651, -16.777, 27.68], [17.542, -18.338, 27.68], [16.06, -25.363, 27.68], [14.578, -21.46, 27.68], [12.109, -22.241, 29.19], [10.627, -18.338, 29.19], [9.145, -14.435, 29.19], [7.663, -10.532, 29.19], [16.554, -23.021, 29.19], [15.072, -19.118, 29.19], [13.59, -15.216, 29.19]]}, "structure_relaxed_by_DFT": {"cell_angstrom": [[0.0, -10.928, 0.0], [10.372, -5.464, 0.0], [0.0, 0.0, 34.691]], "elements": ["Be", "Be", "O", "O", "O", "O", "Be", "Be", "O", "O", "O", "O", "Al", "Al", "Al", "Al", "O", "O", "O", "O", "O", "O", "O", "O", "Al", "Al", "Al", "Al", "Al", "Al", "Al", "Al", "O", "O", "O", "O", "O", "O", "O", "O", "Al", "Al", "Al", "Al", "O", "O", "O", "O", "Be", "Be", "O", "O", "O", "O", "Be", "Be", "Be", "Be", "O", "O", "O", "O", "Be", "Be", "O", "O", "O", "O", "Al", "Al", "Al", "Al", "O", "O", "O", "O", "O", "O", "O", "O", "Al", "Al", "Al", "Al", "Al", "Al", "Al", "Al", "O", "O", "O", "O", "O", "O", "O", "O", "Al", "Al", "Al", "Al", "O", "O", "O", "O", "Be", "Be", "O", "O", "O", "O", "Be", "Be", "Be", "Be", "O", "O", "O", "O", "Be", "Be", "O", "O", "O", "O", "Al", "Al", "Al", "Al", "O", "O", "O", "O", "O", "O", "O", "O", "Al", "Al", "Al", "Al", "Al", "Al", "Al", "Al", "O", "O", "O", "O", "O", "O", "O", "O", "Al", "Al", "Al", "Al", "O", "O", "O", "O", "Be", "Be", "O", "O", "O", "O", "Be", "Be", "Sb", "Sb", "Sb", "Sb", "Sb", "Sb", "Sb", "Sb", "Sb", "Sb", "Sb", "Sb", "Sb", "Sb", "Sb", "Sb", "Sb", "Sb", "Sb", "Sb", "Sb", "Sb", "Sb", "Sb", "Sb", "Sb", "Sb", "Sb", "Sb", "Sb", "Sb", "Sb", "Sb", "Sb", "Sb", "Sb", "Sb", "Sb", "Sb", "Sb", "Sb", "Sb"], "positions_angstrom": [[5.688, -9.561, 5.5], [5.688, -4.097, 5.5], [5.55, -5.5, 5.797], [5.55, -10.964, 5.797], [5.55, -8.156, 5.797], [5.55, -13.62, 5.797], [2.838, -9.561, 6.229], [2.838, -4.097, 6.229], [1.321, -9.562, 6.188], [1.321, -4.098, 6.188], [0.779, -6.83, 6.244], [0.779, -1.366, 6.244], [9.454, -6.83, 6.787], [9.454, -12.294, 6.787], [4.436, -6.829, 6.508], [4.436, -12.293, 6.508], [7.742, -6.829, 6.742], [7.742, -12.293, 6.742], [7.751, -9.561, 6.972], [7.751, -4.097, 6.972], [3.256, -10.906, 6.949], [3.256, -5.442, 6.949], [3.257, -8.217, 6.95], [3.257, -2.753, 6.95], [1.362, -10.94, 7.374], [1.362, -5.476, 7.374], [1.362, -8.184, 7.374], [1.362, -2.72, 7.374], [6.688, -10.942, 7.411], [6.688, -5.478, 7.411], [6.688, -8.18, 7.412], [6.688, -13.644, 7.412], [9.907, -5.524, 7.964], [9.907, -10.988, 7.964], [9.907, -8.136, 7.964], [9.907, -13.6, 7.964], [5.501, -6.829, 7.986], [5.501, -12.293, 7.986], [5.523, -9.561, 8.235], [5.523, -4.097, 8.235], [8.86, -9.562, 8.574], [8.86, -15.026, 8.574], [3.729, -9.561, 8.639], [3.729, -4.097, 8.639], [1.833, -9.562, 8.664], [1.833, -4.098, 8.664], [1.53, -6.83, 8.751], [1.53, -1.366, 8.751], [10.29, -6.83, 8.95], [10.29, -12.294, 8.95], [7.495, -10.846, 9.176], [7.495, -5.382, 9.176], [7.496, -8.277, 9.176], [7.496, -13.741, 9.176], [4.797, -6.829, 9.389], [4.797, -12.293, 9.389], [6.546, -9.561, 9.554], [6.546, -4.097, 9.554], [3.835, -5.56, 9.787], [3.835, -11.024, 9.787], [3.835, -8.099, 9.787], [3.835, -2.635, 9.787], [1.147, -9.562, 10.092], [1.147, -4.098, 10.092], [9.834, -9.562, 10.186], [9.834, -15.026, 10.186], [9.558, -6.83, 10.292], [9.558, -12.294, 10.292], [7.612, -6.83, 10.375], [7.612, -12.294, 10.375], [2.409, -6.83, 10.407], [2.409, -1.366, 10.407], [5.786, -6.83, 10.731], [5.786, -12.294, 10.731], [5.902, -9.562, 10.99], [5.902, -4.098, 10.99], [1.417, -10.843, 11.11], [1.417, -5.379, 11.11], [1.417, -8.281, 11.11], [1.417, -2.817, 11.11], [9.92, -10.928, 11.482], [9.92, -5.464, 11.482], [9.92, -8.196, 11.482], [9.92, -13.66, 11.482], [4.734, -10.928, 11.482], [4.734, -5.464, 11.482], [4.734, -8.196, 11.482], [4.734, -2.732, 11.482], [8.047, -5.548, 11.884], [8.047, -11.012, 11.886], [8.048, -8.113, 11.883], [8.046, -13.576, 11.885], [3.574, -6.829, 11.972], [3.575, -12.294, 11.975], [3.681, -9.562, 12.226], [3.683, -4.097, 12.238], [7.052, -9.561, 12.57], [7.052, -4.098, 12.573], [1.856, -9.562, 12.596], [1.858, -4.097, 12.599], [10.28, -9.562, 12.674], [10.279, -15.026, 12.677], [10.01, -6.83, 12.78], [10.008, -12.294, 12.782], [8.324, -6.83, 12.885], [8.322, -12.296, 12.89], [5.632, -10.833, 13.181], [5.633, -5.363, 13.181], [5.633, -8.29, 13.179], [5.632, -13.754, 13.187], [2.92, -6.822, 13.407], [2.921, -12.299, 13.414], [4.664, -9.562, 13.567], [4.666, -4.095, 13.591], [1.972, -5.54, 13.793], [1.97, -11.012, 13.786], [1.969, -8.11, 13.783], [1.974, -2.655, 13.792], [9.543, -9.566, 14.014], [9.546, -15.023, 14.023], [7.931, -9.566, 14.234], [7.929, -15.024, 14.235], [7.64, -6.832, 14.314], [7.634, -12.296, 14.324], [5.735, -6.821, 14.331], [5.732, -12.292, 14.336], [0.609, -6.832, 14.395], [0.608, -1.367, 14.392], [3.942, -6.822, 14.716], [3.941, -12.3, 14.736], [3.959, -9.568, 14.951], [3.974, -4.093, 15.004], [9.925, -10.869, 15.005], [9.921, -5.403, 15.009], [9.925, -8.262, 15.001], [9.922, -13.722, 15.015], [8.101, -10.919, 15.598], [8.099, -5.452, 15.597], [8.106, -8.207, 15.591], [8.098, -13.674, 15.606], [2.77, -10.922, 15.566], [2.798, -5.462, 15.574], [2.79, -8.2, 15.548], [2.791, -2.728, 15.582], [6.206, -5.502, 16.001], [6.215, -10.954, 16.029], [6.23, -8.188, 16.014], [6.217, -13.643, 16.047], [1.697, -6.828, 15.981], [1.678, -1.369, 15.976], [1.723, -9.552, 16.215], [1.735, -4.098, 16.242], [5.024, -9.559, 16.422], [5.036, -4.112, 16.491], [0.027, -4.1, 16.167], [0.014, -9.568, 16.19], [8.707, -9.564, 16.748], [8.685, -15.027, 16.751], [8.142, -6.83, 16.799], [8.149, -12.29, 16.807], [6.61, -6.838, 16.744], [6.619, -12.294, 16.783], [3.881, -10.884, 17.11], [3.911, -5.456, 17.172], [3.926, -8.219, 17.083], [3.919, -2.747, 17.19], [3.792, -6.857, 17.629], [3.97, -12.262, 17.59], [12.486, -20.148, 19.724], [10.964, -16.165, 19.695], [9.552, -12.3, 19.686], [8.032, -19.341, 19.685], [16.882, -20.889, 19.783], [15.514, -17.042, 19.949], [13.936, -23.925, 20.111], [12.887, -17.731, 21.251], [11.397, -13.83, 21.354], [10.02, -20.841, 21.253], [8.54, -16.956, 21.216], [17.552, -18.544, 21.307], [16.031, -25.508, 21.352], [14.478, -21.479, 21.446], [12.128, -22.246, 23.693], [10.646, -18.343, 23.693], [9.165, -14.44, 23.693], [7.683, -10.537, 23.693], [16.574, -23.026, 23.693], [15.092, -19.123, 23.693], [13.61, -15.22, 23.693], [12.622, -19.904, 25.204], [11.14, -16.001, 25.204], [9.659, -12.098, 25.204], [8.177, -19.123, 25.204], [17.068, -20.684, 25.204], [15.586, -16.782, 25.204], [14.104, -23.807, 25.204], [13.116, -17.562, 27.475], [11.634, -13.659, 27.475], [10.152, -20.684, 27.475], [8.671, -16.782, 27.475], [17.561, -18.343, 27.475], [16.08, -25.368, 27.475], [14.598, -21.465, 27.475], [12.128, -22.246, 28.985], [10.646, -18.343, 28.985], [9.165, -14.44, 28.985], [7.683, -10.537, 28.985], [16.574, -23.026, 28.985], [15.092, -19.123, 28.985], [13.61, -15.22, 28.985]]}, "run_times": ["search of a film's placings with PET-MAD (210 atoms): 201 s on 16 vCPUs (AMD EPYC).", "r²SCAN+rVV10 relaxation of a slab, 5 runs (42 to 210 atoms): 39 to 767 s each on 16 vCPUs (AMD EPYC).", "r²SCAN+rVV10 levels of a slab (210 atoms): 303 s on 16 vCPUs (AMD EPYC)."]}